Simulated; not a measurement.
{"formula": "Sc2ZrRh", "space_group": "Imm2", "property": "optical response and colour of a metal", "method": {"name": "r²SCAN", "program": "dft", "known_error": "In our tests on 21 metals, its reflectance near 633 nm missed the measured one by 4 percentage points in the median, but by 19 to 28 in copper, TiN and AuAl₂, and in an earlier test by 38 in VN."}, "notes": ["The spectrum is that of independent particles, without local fields or spin–orbit coupling. The free electrons' damping isn't calculated, but taken as 0.1 eV. The transitions between bands are smeared by 0.1 eV, and their lifetimes, which would smooth peaks and dips, are left out.", "A reflectance is a flat surface's at normal incidence, and the colour is that of its mirror reflection in daylight. They and ε are means over polarisations. The film is free-standing and has that mean ε, and the sunlight is AM1.5G. The sphere is far smaller than the wavelength, and a value for a range is a mean over photon energy.", "The lowest plasmon is taken as the first energy at which ε₁ rises through zero with an ε₂ under 2, or under 5 if that zero is sharp. The strongest peak of energy loss can lie far higher. Over 8 eV ε₁ often grazes zero, so the plasmon can be many eV wide, and another zero could have counted. Its energy hasn't been tested against measurement."], "structure": {"cell": {"a": 3.393, "b": 4.881, "c": 9.838}, "sites": [["Sc", "2a", 0, 0, 0], ["Sc", "2b", 0, 0.5, 0.2087], ["Zr", "2a", 0, 0, 0.4196], ["Rh", "2b", 0, 0.5, 0.7114]], "relaxed_in": "r²SCAN", "starting_structure": "a calculated one from the Alexandria database"}, "values": {"unscreened_plasma_energy_of_free_electrons_eV": 3.94, "least_unscreened_plasma_energy_over_polarisations_eV": 3.14, "polarisation_of_plasmon_and_onset": "along a", "lowest_plasmon_eV": 13.78, "interband_onset_eV": null, "reflectance_percent": {"450 nm": 47, "550 nm": 53, "633 nm": 54, "650 nm": 55}, "permittivity_at_633_nm": {"ε1": -1.8, "ε2": 18}, "interband_ε2": {"0.5 eV": 64, "0.75 eV": 42, "1 eV": 30, "1.25 eV": 26, "1.5 eV": 23, "2 eV": 18, "3 eV": 12, "5 eV": 9.0}, "plasmonic_quality_−ε1/ε2_at_633_nm": 0.1, "colour_CIELAB": {"L*": 78, "a*": -1, "b*": 6, "C*": 6}, "sunlight_absorbed_by_an_opaque_piece_percent": 42, "daylight_through_a_10_nm_film_percent": 26, "width_of_hyperbolic_range_eV": 0.0, "absorption_of_a_small_sphere_in_water_um2_per_um3": {"400 to 700 nm": 18, "700 to 1350 nm": 5.6}, "mean_interband_ε2_from_800_to_2500_nm": 35}, "ground_state": {"method": "r²SCAN", "program": "dft", "energy_above_hull_meV_per_atom": 58, "magnetic_order": "none"}, "notes_on_the_results": {"notes": ["The free electrons' plasma energy is 3.94 eV (4.9 along a, 3.1 along b and 3.5 along c). The plasmon is given for light polarised along a, where the crystal conducts best. That polarisation's ε₁ first rises through zero at 1.87 eV, but with an ε₂ of 15 that is too damped to count as a plasmon. The lowest zero that is sharp, or has little loss, is the plasmon at 13.78 eV.", "For light polarised along a, the ε₂ of the transitions between bands is already over 1 at 0.3 eV, the lowest energy that is looked at, so no onset is given. A clear window, in which it stays under 1 just above the plasmon, is looked for only where the plasmon lies under 5 eV.", "At 633 nm, by axis, ε is 0.66 + 15i along a, −5.2 + 15i along b and −0.71 + 25i along c. Depending on the polarisation, it reflects 48% along a, 57% along b and 57% along c, a contrast of 9 points.", "The absorption of a small sphere of it in water has no strong, clear peak between 0.5 and 5 eV, but rises to 59 μm² per μm³ by 5 eV. The sphere's plasmon needs ε₁ near −3.5 and a small ε₂.", "From 0.86 eV to 2.26 eV, ε₁ is negative for one polarisation and positive for another, and that is the widest of several such stretches. But to count as hyperbolic it has to be larger in size than ε₂ in both, and no such range is 0.05 eV wide. Within that stretch it comes nearest at 1.52 eV, where ε is −7.1 + 17i along a, −7.8 + 28i along b and 8.3 + 25i along c."]}, "run_times": {"this_property": ["r²SCAN single point with independent-particle optics (4 atoms, 960 k-points, 480-point k-mesh for the optics, 71 bands, k·p interpolation between the k-points): 45 s on 4 vCPUs (AMD EPYC)."]}}